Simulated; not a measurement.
{"formula": "CaCrRuP2", "space_group": "I-4m2", "property": "Bader charges", "method": {"name": "r²SCAN, with Bader's analysis of the density", "program": "our DFT code", "known_error": "In our tests on over 100 crystals, our DFT code's and VASP's mean charges of an element differed by 0.01 e in the median, and by about 0.3 e at most, in perchlorates, where our DFT code's match a calculation with all the electrons."}, "notes": ["A Bader charge is not an oxidation state: in a salt it's usually smaller, and in an alloy it also counts how the atoms share the space.", "Our own script averages the atoms' charges, and gives any maximum of the density on a bond between two like atoms of a non-metal or metalloid to those atoms.", "Electrons between the atoms, as in an electride, count as an atom's unless the density has a maximum there.", "The remaining notes are on the crystal's structure and ground state.", "r²SCAN puts the magnetic metals Cr, Fe and Co too low in energy beside many of their compounds, so one that has been made can seem unstable, most of all where that element is among its competing phases.", "r²SCAN can give a metal moments that are too large, or that the real one lacks, and can choose the wrong order."], "values": {"mean_charges_e": {"Ca": 1.39, "Cr": 0.82, "Ru": -0.38, "P": -0.91}, "mean_basin_volumes_Å3": {"Ca": 12.7, "Cr": 11.2, "Ru": 17.9, "P": 19.1}}, "structure": {"cell": {"a": 3.989, "c": 10.044}, "sites": [["Ca", "2a", 0, 0, 0], ["Cr", "2c", 0, 0.5, 0.25], ["Ru", "2d", 0, 0.5, 0.75], ["P", "4e", 0, 0, 0.3736]], "relaxed_in": "r²SCAN", "starting_structure": "a calculated one from the Alexandria database"}, "ground_state": {"method": "r²SCAN", "program": "our DFT code", "energy_above_hull_meV_per_atom": 9, "magnetic_order": "ferromagnetic"}, "run_times": {"this_property": ["Our DFT code, r²SCAN single point with Bader charges (5 atoms, 1,568 k-points, spin-polarised): 71 s on 4 vCPUs (AMD EPYC)."]}}